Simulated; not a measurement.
{"formula": "Hf5Sn2C3", "space_group": "R-3m", "property": "Bader charges", "method": {"name": "r²SCAN, with Bader's analysis of the density", "program": "our DFT code", "known_error": "In our tests on over 100 crystals, our DFT code's and VASP's mean charges of an element differed by 0.01 e in the median, and by about 0.3 e at most, in perchlorates, where our DFT code's match a calculation with all the electrons."}, "notes": ["Sites are numbered by element in the order of the structure's list, and are given only where an element's atoms differ by 0.05 e or more.", "A Bader charge is not an oxidation state: in a salt it's usually smaller, and in an alloy it also counts how the atoms share the space.", "Our own script averages the atoms' charges, and gives any maximum of the density on a bond between two like atoms of a non-metal or metalloid to those atoms.", "Electrons between the atoms, as in an electride, count as an atom's unless the density has a maximum there.", "The values leave out spin–orbit coupling."], "values": {"mean_charges_e": {"Hf": 1.73, "Sn": -0.99, "C": -2.22}, "charges_of_unlike_sites_e": {"Hf1": 1.97, "Hf2": 1.64, "Hf3": 1.7, "C1": -2.29, "C2": -2.19}, "mean_basin_volumes_Å3": {"Hf": 13.2, "Sn": 27.5, "C": 14.2}}, "structure": {"cell": {"a": 3.33, "c": 51.088}, "sites": [["Hf", "3a", 0, 0, 0], ["Hf", "6c", 0, 0, 0.1905], ["Hf", "6c", 0, 0, 0.2839], ["Sn", "6c", 0, 0, 0.0961], ["C", "3b", 0, 0, 0.5], ["C", "6c", 0, 0, 0.3602]], "relaxed_in": "r²SCAN", "starting_structure": "a calculated one, made by putting other elements into a structure from the Materials Project or the Crystallography Open Database and relaxing it with the learned potential PET-OMat"}, "ground_state": {"method": "r²SCAN", "program": "our DFT code", "energy_above_hull_meV_per_atom": 0, "magnetic_order": "none"}, "run_times": {"this_property": ["Our DFT code, r²SCAN single point with Bader charges (10 atoms, 625 k-points): 39 s on 4 vCPUs (AMD EPYC)."]}}